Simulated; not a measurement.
{"formula": "YMo2Fe5Co5", "space_group": "P-1", "property": "magnetic ground state among collinear orders", "method": {"name": "r²SCAN", "program": "dft", "known_error": "On metals of V to Ni other than oxides and halides in our tests, it told rightly whether a magnet has a net moment or is an antiferromagnet in 82 of 96, made strong magnets' net moments 14% too large on average, and gave moments to 13 of 22 that have no magnetic order. Its competing phases and elements may have used any of our builds. Put on one zero, their energies agreed within 0.13 meV per atom in nine of ten, but about one magnetic run in fifty ended in another state."}, "notes": ["The moments are spins alone, and a site's is that within a sphere whose radius is about 0.4 of its atom's shortest bond.", "A label such as Fe1 counts that element's sites, in the structure's order.", "Moments that are too large can reverse the polarisation's sign, as they do in iron.", "r²SCAN puts the magnetic metals Cr, Fe and Co too low in energy beside many of their compounds, so one that has been made can seem unstable, most of all where that element is among its competing phases.", "In our tests r²SCAN made most magnetic metals' net moments too large, a few by over half. A weak moment can be several times too large, and even a large one may not be real."], "caution": "Some of these results are doubtful; see the notes after them.", "structure": {"cell": {"a": 4.727, "b": 6.502, "c": 6.456, "alpha": 82.69, "beta": 68.58, "gamma": 69.07}, "sites": [["Y", "1a", 0, 0, 0], ["Mo", "2i", 0.3599, 0.6377, 0.6401], ["Fe", "1b", 0, 0, 0.5], ["Fe", "1e", 0.5, 0.5, 0], ["Fe", "1f", 0.5, 0, 0.5], ["Fe", "2i", 0.0038, 0.3585, 0.6438], ["Co", "1c", 0, 0.5, 0], ["Co", "2i", 0.2708, 0.2287, 0.2268], ["Co", "2i", 0.4981, 0.782, 0.218]], "relaxed_in": "r²SCAN", "starting_structure": "a calculated one from the Materials Project"}, "values": {"magnetic_order": "ferromagnetic", "kind_of_order_is_decided_in_this_method": true, "net_moment_μB_per_formula_unit": 19.92, "magnetisation_T": 1.35, "site_moments_μB": {"Y": -0.25, "Mo": -0.19, "Fe1": 2.61, "Fe2": 2.63, "Fe3": 2.59, "Fe4": 2.95, "Co1": 1.71, "Co2": 1.64, "Co3": 1.86}, "spin_polarisation_at_fermi_level_percent": -22, "list_of_orders": [{"order": "parallel spins", "energy_meV_per_magnetic_atom": 0}, {"order": "spins opposed in none of the Fe1–Fe3 pairs at 2.36 Å, none of the Co1–Fe2 pairs at 2.36 Å, all of the Fe4–Fe4 pairs at 2.44 Å and all of the Co2–Fe2 pairs at 2.45 Å", "energy_meV_per_magnetic_atom": 63}, {"order": "spins opposed in none of the Fe1–Fe3 pairs at 2.36 Å, none of the Co1–Fe2 pairs at 2.36 Å, all of the Fe4–Fe4 pairs at 2.44 Å and none of the Co2–Fe2 pairs at 2.45 Å", "energy_meV_per_magnetic_atom": 80}, {"order": "spins opposed in all of the Fe1–Fe3 pairs at 2.36 Å, none of the Co1–Fe2 pairs at 2.36 Å, none of the Fe4–Fe4 pairs at 2.44 Å and none of the Co2–Fe2 pairs at 2.45 Å", "energy_meV_per_magnetic_atom": 96}]}, "ground_state": {"method": "r²SCAN", "program": "dft", "energy_above_hull_meV_per_atom": 181}, "notes_on_the_results": {"notes": ["By their coarse meshes of k-points, the list's energies can be several meV off.", "The polarisation is averaged over about 0.1 eV, and is negative since it favours the minority spin.", "The opposed moments on Y are too small to count in the order's name, and over 0.5 μB they would make it ferrimagnetic.", "This is the lowest state found from 49 collinear starts. The list's distances and energies, per Fe or Co atom, are from rougher runs with fewer k-points, on the structure relaxed from parallel spins. With the two compared states relaxed and with the full k-points, the best other state lies 47 meV per Fe or Co atom higher. The list leaves out further states, from +92 up."]}}